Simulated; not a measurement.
{"series": "Li through sheets with O in place of one chalcogen of the upper face", "what_changes": "the sheet", "about": "These values are gathered from the members' own records, and the series may have further members that aren't given here. A pair of members is compared in the methods that have both. The methods disagree on it if two put it in opposite orders, each by more than any stated margin, and it's otherwise too close to tell if one is within that margin. Signs are counted likewise. A percentage is null where the mean size is within the margin. Agreement between methods doesn't show that they're right.", "quantities": [{"quantity": "the barrier for one neutral atom to pass through, from where it lands on the upper face (0 where it falls into the opening; a low one can hide a deep trap, as it leaves out the energy to get away), in eV", "methods_and_checks": ["Plane-wave PAW DFT in our DFT code, on a neutral, free-standing sheet. r²SCAN+rVV10 (in TaS₂ and NbS₂, rev-vdW-DF2) relaxed the minima and paths, which the learned potential PET-MAD-S 1.6 proposed, and the other functionals are single points at its structures. The barriers are unchecked, as we found no measured one for a metal's passage through a known opening. Against related measurements, mostly on supported sheets or bulk crystals, r²SCAN+rVV10 missed two of our marks. Taking a top under the free atom's energy plus 0.3 eV as passable, it gave 4 of 5 reported outcomes (3 of them inferred with DFT's help), but not the only one that was blocked, Au at bilayer silica. For K on graphene it gave a binding 46% (0.46 eV) stronger, and a height just over 7% lower, than those on graphite, against marks of 25% and 7%. It met our marks on 6 bond lengths in graphene's holes (1.2% off on average; 4 are EXAFS fits of N-doped carbon powders) and on adatoms' sites and magnetism (5 of 6 right, but not Co's site). The search can miss a lower path or minimum. A second one, with other random starts and twice the effort, moved 5 of 58 random cases' barriers by over 0.1 eV: one down by 0.4 eV (53%), and four up by 8 to 14%. Another learned potential led DFT to a barrier over 0.1 eV lower in 2 of 27 (by 4 to 5%), and to such a deeper minimum in 1 of 28 (by 7% of its binding). Cells about twice as large moved 10 barriers by 0.05 eV on average (1.5% of their mean, but 45% of the smallest), and their binding energies by up to 7%, though the cases that depend most on the k-mesh weren't among them. In 4 cases VASP, on the same structures, differed by up to 0.02 eV in the barrier (at most 8%) and up to 0.13 eV in the binding energy (29% of that one)."], "members": [{"member": "monolayer 1H-MoSe₂", "r²SCAN+rVV10": 3.75, "HSE06+rVV10": 3.47, "rev-vdW-DF2": 3.88, "RPBE": 3.7}, {"member": "monolayer 1H-MoS₂", "r²SCAN+rVV10": 4.99, "HSE06+rVV10": 4.69, "rev-vdW-DF2": 5.12, "RPBE": 4.99}, {"member": "monolayer 1H-MoTe₂", "r²SCAN+rVV10": 2.78, "HSE06+rVV10": 2.71, "rev-vdW-DF2": 2.82, "RPBE": 2.64}, {"member": "monolayer 1H-TaS₂", "rev-vdW-DF2": 3.92, "r²SCAN+rVV10": 4.23, "RPBE": 3.8}, {"member": "monolayer 1H-WSe₂", "r²SCAN+rVV10": 3.99, "HSE06+rVV10": 3.83, "rev-vdW-DF2": 4.06, "RPBE": 3.89}, {"member": "monolayer 1H-WS₂", "r²SCAN+rVV10": 5.4, "HSE06+rVV10": 5.23, "rev-vdW-DF2": 5.47, "RPBE": 5.36}], "agreement": {"margin": 0.1, "all methods": {"on_each_member's_sign": {"agree": 6, "disagree": 0}, "on_each_pair's_order": {"agree": 13, "disagree": 1, "too_close_to_tell": 1}}, "rev-vdW-DF2 against r²SCAN+rVV10": {"on_each_member's_sign": {"agree": 6, "disagree": 0}, "on_each_pair's_order": {"agree": 13, "disagree": 1, "too_close_to_tell": 1}, "mean_difference": 0.0217, "mean_absolute_difference_as_percent_of_the_mean_size": 3.0, "mean_absolute_difference_in_changes_between_members_as_percent_of_their_mean_size": 14.5}, "RPBE against r²SCAN+rVV10": {"on_each_member's_sign": {"agree": 6, "disagree": 0}, "on_each_pair's_order": {"agree": 13, "disagree": 0, "too_close_to_tell": 2}, "mean_difference": -0.127, "mean_absolute_difference_as_percent_of_the_mean_size": 3.0, "mean_absolute_difference_in_changes_between_members_as_percent_of_their_mean_size": 14.7}, "HSE06+rVV10 against r²SCAN+rVV10": {"on_each_member's_sign": {"agree": 5, "disagree": 0}, "on_each_pair's_order": {"agree": 10, "disagree": 0}, "mean_difference": -0.196, "mean_absolute_difference_as_percent_of_the_mean_size": 4.7, "mean_absolute_difference_in_changes_between_members_as_percent_of_their_mean_size": 9.0}}}, {"quantity": "the atom's binding energy in the deepest minimum that was found at the opening with the sheet's atoms in their places, from the free atom (positive where it binds), in eV", "methods_and_checks": ["Plane-wave PAW DFT in our DFT code, on a neutral, free-standing sheet. r²SCAN+rVV10 (in TaS₂ and NbS₂, rev-vdW-DF2) relaxed the minima and paths, which the learned potential PET-MAD-S 1.6 proposed, and the other functionals are single points at its structures. The barriers are unchecked, as we found no measured one for a metal's passage through a known opening. Against related measurements, mostly on supported sheets or bulk crystals, r²SCAN+rVV10 missed two of our marks. Taking a top under the free atom's energy plus 0.3 eV as passable, it gave 4 of 5 reported outcomes (3 of them inferred with DFT's help), but not the only one that was blocked, Au at bilayer silica. For K on graphene it gave a binding 46% (0.46 eV) stronger, and a height just over 7% lower, than those on graphite, against marks of 25% and 7%. It met our marks on 6 bond lengths in graphene's holes (1.2% off on average; 4 are EXAFS fits of N-doped carbon powders) and on adatoms' sites and magnetism (5 of 6 right, but not Co's site). The search can miss a lower path or minimum. A second one, with other random starts and twice the effort, moved 5 of 58 random cases' barriers by over 0.1 eV: one down by 0.4 eV (53%), and four up by 8 to 14%. Another learned potential led DFT to a barrier over 0.1 eV lower in 2 of 27 (by 4 to 5%), and to such a deeper minimum in 1 of 28 (by 7% of its binding). Cells about twice as large moved 10 barriers by 0.05 eV on average (1.5% of their mean, but 45% of the smallest), and their binding energies by up to 7%, though the cases that depend most on the k-mesh weren't among them. In 4 cases VASP, on the same structures, differed by up to 0.02 eV in the barrier (at most 8%) and up to 0.13 eV in the binding energy (29% of that one)."], "members": [{"member": "monolayer 1H-MoSe₂", "r²SCAN+rVV10": 2.17, "HSE06+rVV10": 2.21, "rev-vdW-DF2": 1.97, "RPBE": 1.6}, {"member": "monolayer 1H-MoS₂", "r²SCAN+rVV10": 2.34, "HSE06+rVV10": 2.37, "rev-vdW-DF2": 2.15, "RPBE": 1.79}, {"member": "monolayer 1H-MoTe₂", "r²SCAN+rVV10": 2.34, "HSE06+rVV10": 2.56, "rev-vdW-DF2": 2.11, "RPBE": 1.78}, {"member": "monolayer 1H-TaS₂", "rev-vdW-DF2": 3.74, "r²SCAN+rVV10": 3.82, "RPBE": 3.42}, {"member": "monolayer 1H-WSe₂", "r²SCAN+rVV10": 1.72, "HSE06+rVV10": 1.7, "rev-vdW-DF2": 1.55, "RPBE": 1.16}, {"member": "monolayer 1H-WS₂", "r²SCAN+rVV10": 1.84, "HSE06+rVV10": 1.81, "rev-vdW-DF2": 1.67, "RPBE": 1.29}], "agreement": {"margin": 0.1, "all methods": {"on_each_member's_sign": {"agree": 6, "disagree": 0}, "on_each_pair's_order": {"agree": 14, "disagree": 0, "too_close_to_tell": 1}}, "rev-vdW-DF2 against r²SCAN+rVV10": {"on_each_member's_sign": {"agree": 6, "disagree": 0}, "on_each_pair's_order": {"agree": 14, "disagree": 0, "too_close_to_tell": 1}, "mean_difference": -0.173, "mean_absolute_difference_as_percent_of_the_mean_size": 7.3, "mean_absolute_difference_in_changes_between_members_as_percent_of_their_mean_size": 7.1}, "RPBE against r²SCAN+rVV10": {"on_each_member's_sign": {"agree": 6, "disagree": 0}, "on_each_pair's_order": {"agree": 14, "disagree": 0, "too_close_to_tell": 1}, "mean_difference": -0.532, "mean_absolute_difference_as_percent_of_the_mean_size": 22.4, "mean_absolute_difference_in_changes_between_members_as_percent_of_their_mean_size": 7.3}, "HSE06+rVV10 against r²SCAN+rVV10": {"on_each_member's_sign": {"agree": 5, "disagree": 0}, "on_each_pair's_order": {"agree": 9, "disagree": 0, "too_close_to_tell": 1}, "mean_difference": 0.048, "mean_absolute_difference_as_percent_of_the_mean_size": 3.3, "mean_absolute_difference_in_changes_between_members_as_percent_of_their_mean_size": 32.2}}}]}